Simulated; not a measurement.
{"formula": "SrZrO3", "space_group": "Pnma", "property": "barrier to an ion's migration", "of": {"ion": "Sr", "charge": 2, "mechanism": "vacancy", "path": "the easiest"}, "method": {"name": "HSE06 in a supercell, on paths from nudged elastic bands in the learned potential PET-MAD", "program": "The DFT code, with UPET 0.3.1 and ASE 3.30 for the paths"}, "notes": ["The barrier is the least energy, above the lowest form of one isolated vacancy, at which the hops that were found join into an endless path. The energy to make the vacancy, its binding to other defects, and zero-point motion are left out.", "The supercell has 80 atoms and repeats every 11.6 Å, with the crystal's lattice held. The vacancy is made by removing Sr²⁺, against a uniform background charge, so no polaron goes with it. The lattice is r²SCAN's, and HSE06's own could give another barrier. The potential has no notion of charge, so its own energies may be those of another charge.", "The potential's own values and the size corrections come from structures that the learned potential PET-MAD relaxed and DFT didn't. The potential was trained on r²SCAN, and has no notion of charge.", "Each energy has its own size correction, for the strain between the defect and its periodic copies, which the potential finds in a cell of 320 atoms. By a sum over point charges, the charge's interaction with its copies makes the barrier too high by about 0.8 eV divided by the static permittivity, which wasn't calculated.", "HSE06 samples the supercell's whole zone with one special k-point.", "The limiting hop is that of DFT's path, and needn't be the one that sets the potential's own barrier.", "Fixed settings of the search for hops, unless a run says otherwise: BFGS relaxes the defect's forms to 0.015 eV/Å or for 150 steps, whichever comes first. A band starts with 5 to 9 images between its ends, and has springs of 1 eV/Å² and the improved tangent. FIRE moves it to 0.3 eV/Å or for 25 steps, and then, with its top image climbing and looser limits for the others, to 0.04 eV/Å or for 80 steps. A band that passes a resting place is split there. A top image that hasn't settled is then moved on its own, by BFGS. A hop is given up if its ends relax to other places, if over 0.12 eV/Å is left on its top image, or if an atom jumps over 2.2 Å between images. In a larger cell BFGS relaxes each form and saddle to 0.01 eV/Å or for 110 steps, with a saddle kept from moving along its band. Any band still running 120 minutes into the search is stopped, and so is any relaxation at 180 minutes.", "Fixed settings of DFT's correction of a hop: it takes up to 10 quasi-Newton steps, which start from the potential's force constants and move no atom over 0.2 Å. They end once the next is predicted to change the energy by under 0.02 eV, or 0.06 after the last that is allowed, and that change is added. A saddle whose first forces reach 0.15 eV/Å (rms) is also tested by a step off it, if any step is left. HSE06 takes its own such steps after the semilocal functional's, from that one's geometry and force constants wherever it has settled the cell.", "The remaining notes are on the crystal's structure and ground state.", "The gap in r²SCAN is typically 20 to 30% too narrow, by our tests."], "caution": "Some of these results are doubtful; see the notes after them.", "values": {"barrier_eV": 3.16, "path_crosses_the_crystal": "along b", "hops_calculated_in_DFT": [{"between": "two Sr sites", "length_Å": 4.12, "saddle_above_the_lowest_form_eV": 3.16}, {"between": "two Sr sites", "length_Å": 4.17, "direction": "along ⟨101⟩", "saddle_above_the_lowest_form_eV": 3.25}, {"between": "two Sr sites", "length_Å": 4.06, "direction": "along ⟨101⟩", "saddle_above_the_lowest_form_eV": 3.31}], "neighbours_of_the_moving_ion": {"at_the_limiting_saddle": "4 O at 2.28 to 2.36 Å and 4 Zr at 3.06 to 3.09 Å", "nearest_other_atom_there": "O at 3.24 Å", "nearest_O_there_had_they_not_moved": "1.79 to 2.37 Å", "nearest_O_when_it_is_on_its_lattice_site": "8 at 2.52 to 2.90 Å"}, "size_correction_in_the_barrier_eV": -0.18, "by_the_learned_potential_alone": {"barrier_eV": 3.37, "energies_along_the_limiting_hop_without_size_correction_eV": [0.0, 0.37, 1.33, 2.7, 3.58, 2.76, 1.37, 0.38, 0.0], "limiting_hop_bows_by_Å": 0.1}}, "structure": {"cell": {"a": 5.84, "b": 8.209, "c": 5.793}, "sites": [["Sr", "4c", 0.0306, 0.25, 0.4933], ["Zr", "4a", 0, 0, 0], ["O", "4c", 0.4812, 0.25, 0.5745], ["O", "8d", 0.2145, 0.5393, 0.7143]], "relaxed_in": "r²SCAN", "starting_structure": "a measured one from the Crystallography Open Database"}, "ground_state": {"method": "r²SCAN", "program": "dft", "energy_above_hull_meV_per_atom": 0, "magnetic_order": "none"}, "notes_on_the_results": {"notes": ["For comparison, r²SCAN by the DFT code puts the limiting saddle 3.31 eV above the same form of the vacancy, with the same correction for the cell's size, where HSE06 has 3.16. The semilocal functional's forces were already small for the vacancy, which it left as the potential had relaxed it.", "On the vacancy as the potential had relaxed it, HSE06 found forces of 0.06 eV/Å (rms), and took 1 step, which moved atoms by up to 0.06 Å. On the saddle as r²SCAN had relaxed it, HSE06 found forces of 0.07 eV/Å (rms), and took 1 step, which moved atoms by up to 0.05 Å.", "HSE06's barrier was sought only for the easiest path. In the semilocal functional, the easiest path takes 3.31 eV, and joining hops into one network in all three directions takes 3.39 eV, by a calculation that rests partly on structures which only the potential relaxed.", "The potential's own barrier is rough, as any over 3 eV is, since a potential learns few cells that are so squeezed.", "In the supercell the potential has 3.54 eV for the saddle that limits its own easiest path, and on the same structures, with no atom moved, a second potential, PET-OMat, has 3.48 eV.", "The search follows a limited number of forms and hops, and can miss a lower path. Of 6 candidate hops, 3 were followed to a saddle."]}, "run_times": {"this_property": ["HSE06 single point, 9 runs: from 26 s (20 atoms, 18 k-points) to 2.5 min (79 atoms, 1 k-point, charged cell) on 16 vCPUs (AMD EPYC), summing to 19 min.", "r²SCAN single point, 6 runs: from 12 s (20 atoms, 18 k-points) to 43 s (79 atoms, 1 k-point, charged cell) on 4 vCPUs, summing to 3.3 min.", "The learned potential PET-MAD, relaxations and nudged elastic bands for a vacancy's hops (79 atoms, at least 3 paths, minima and saddles relaxed again with 319 atoms): 2.7 min on 16 vCPUs (Intel Xeon).", "The learned potential PET-MAD, finite-difference Hessian to precondition DFT's steps, 4 runs (79 atoms): 59 to 84 s each on 4 vCPUs (Intel Xeon), summing to 4.5 min.", "Together these used 6.3 vCPU-hours."]}}